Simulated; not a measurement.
{"formula": "Ti6NiRh", "space_group": "I4/mmm", "property": "orbital make-up of the electronic states", "method": {"name": "r²SCAN, with Löwdin's projections of the states", "program": "our DFT code", "known_error": "In our tests on 61 crystals, our DFT code and VASP agreed within 0.05 eV on a centre and 1 point on a share nine times in ten, but another choice of orbitals often changes a share by 10 to 60% of itself, and typically moves a centre by 0.1 eV, or by 0.3 for an early metal's d and 0.7 for a metal's p."}, "notes": ["Our DFT code projects the states on free atoms' orbitals, made orthogonal by Löwdin's method, and our own script averages over energy, so counts and shares are approximate.", "A shell's centre is the mean energy of the middle 80% of its filled states, over all its element's atoms, and its marks are the means around their 10% and 90% points. Its count includes its share of the bonds, so a formally empty shell has one too.", "Energies are from the Fermi level, and states are counted down to −12 eV, or −17 for Ti 3d. A shell may have gaps between its marks, so its centre is a mean and needn't be a level. Weight in a distant band can pull a mark far out, and the centre too.", "Densities of states are of both spins, and are converged to about 5%, except beside narrow peaks and in dips. Those at the Fermi level are averaged over about 0.1 eV, so beside a steep edge they take in its tail.", "The rest of the states lies in shells that aren't named, such as most elements' outer s, or in no orbital, as between the atoms. Most metals' empty p shells aren't projected on, so their neighbours' counts and shares take in part of that weight."], "values": {"filled_shells": {"Ti 3d": {"electrons_per_atom": 2.9, "centre_eV": -1.38, "lower_mark_eV": -3.5, "upper_mark_eV": -0.2}, "Ni 3d": {"electrons_per_atom": 8.8, "centre_eV": -2.28, "lower_mark_eV": -3.4, "upper_mark_eV": -1.0}, "Rh 4d": {"electrons_per_atom": 8.3, "centre_eV": -3.54, "lower_mark_eV": -4.3, "upper_mark_eV": -1.8}}, "states_at_the_fermi_level_per_eV_per_atom": 1.11, "mean_states_per_eV_per_atom_in_ranges_from_the_fermi_level": {"−1.5 to 0 eV": 1.2, "−0.3 to 0 eV": 1.25, "0 to 0.3 eV": 0.96, "0 to 1.5 eV": 1.24}, "shares_at_the_fermi_level_percent": {"Ti 3d": 77, "Ni 3d": 6, "Rh 4d": 4, "the rest": 13}, "states_at_the_fermi_level_per_eV_per_atom_of_its_element": {"Ti 3d": 1.14, "Ni 3d": 0.55, "Rh 4d": 0.32}}, "structure": {"cell": {"a": 4.298, "c": 13.396}, "sites": [["Ti", "4e", 0, 0, 0.2496], ["Ti", "8g", 0, 0.5, 0.1145], ["Ni", "2a", 0, 0, 0], ["Rh", "2b", 0, 0, 0.5]], "relaxed_in": "r²SCAN", "starting_structure": "a calculated one from the Alexandria database"}, "ground_state": {"method": "r²SCAN", "program": "our DFT code", "energy_above_hull_meV_per_atom": 45, "magnetic_order": "none"}, "notes_on_the_results": {"notes": ["Within 1.5 eV of the Fermi level the density of states, per eV and atom and averaged over about 0.1 eV, is highest (1.75) at +1.20 eV. Within 1.5 eV of the Fermi level it is lowest (0.60) at +0.35 eV."]}, "run_times": {"this_property": ["Our DFT code, r²SCAN single point with density of states (8 atoms, 9×9×9 k-mesh, 16×16×16 k-mesh for the density of states): 19 s on 16 vCPUs (AMD EPYC)."]}}